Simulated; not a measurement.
{"formula": "Sr4MnPdO8", "space_group": "Cmmm", "property": "orbital make-up of the electronic states", "method": {"name": "r²SCAN+U (U = 1.7 eV on Mn), with Löwdin's projections of the states", "program": "our DFT code", "known_error": "In our tests on eleven compounds of Cr to Ni, VASP's U, which acts on other orbitals than our DFT code's, gave the d states 1 to 9 points more of the valence edge, in one made the lowest empty state another band's, and moved the d states' centre up by up to 0.4 eV and the anion's p down by up to 0.6 in the five where those were compared, while another choice of orbitals often changes a share by 10 to 60% of itself."}, "notes": ["Our DFT code projects the states on free atoms' orbitals, made orthogonal by Löwdin's method, and our own script averages over energy, so counts and shares are approximate.", "A shell's centre is the mean energy of the middle 80% of its filled states, over all its element's atoms, and its marks are the means around their 10% and 90% points. Its count includes its share of the bonds, so a formally empty shell has one too.", "What a shell has below the lowest energy that is counted, as in the 2s bands of N, O and F, is left out, so its count can be short.", "Energies are from the Fermi level, and states are counted down to −12 eV. A shell may have gaps between its marks, so its centre is a mean and needn't be a level. Weight in a distant band can pull a mark far out, and the centre too.", "The U lowers the filled states of the shell that it acts on and raises the empty ones, so these figures depend on its size.", "Densities of states are of both spins, and are converged to about 5%, except beside narrow peaks and in dips. Those at the Fermi level are averaged over about 0.1 eV, so beside a steep edge they take in its tail.", "The rest of the states lies in shells that aren't named, such as most elements' outer s, or in no orbital, as between the atoms. Most metals' empty p shells aren't projected on, so their neighbours' counts and shares take in part of that weight.", "The empty d shell of Sr is projected on for the shares, and not for the counts.", "The d shell of Sr is wide enough to take in part of the neighbours' states, so its weight at the Fermi level can be too high.", "The remaining notes are on the crystal's structure and ground state.", "r²SCAN+U can choose the wrong magnetic order, or give one to a crystal that really has none."], "caution": "The crystal's structure or ground state is in some doubt; see the notes after the results.", "values": {"filled_shells": {"Mn 3d": {"electrons_per_atom": 4.8, "centre_eV": -3.99, "lower_mark_eV": -5.7, "upper_mark_eV": -1.0}, "Pd 4d": {"electrons_per_atom": 7.8, "centre_eV": -3.99, "lower_mark_eV": -6.1, "upper_mark_eV": -0.4}, "O 2p": {"electrons_per_atom": 5.1, "centre_eV": -2.04, "lower_mark_eV": -5.0, "upper_mark_eV": -0.5}}, "states_at_the_fermi_level_per_eV_per_atom": 0.12, "mean_states_per_eV_per_atom_in_ranges_from_the_fermi_level": {"−1.5 to 0 eV": 1.08, "−0.3 to 0 eV": 0.74, "0 to 0.3 eV": 0.032, "0 to 1.5 eV": 0.064}, "shares_at_the_fermi_level_percent": {"O 2p": 72, "Pd 4d": 21, "Sr 4d": 3, "Mn 3d": 1, "the rest": 2}, "states_at_the_fermi_level_per_eV_per_atom_of_its_element": {"Sr 4d": 0.013, "Mn 3d": 0.023, "Pd 4d": 0.36, "O 2p": 0.15}}, "structure": {"cell": {"a": 5.466, "b": 12.489, "c": 5.468}, "sites": [["Sr", "4i", 0, 0.3557, 0], ["Sr", "4j", 0, 0.1428, 0.5], ["Mn", "2a", 0, 0, 0], ["Pd", "2c", 0.5, 0, 0.5], ["O", "4i", 0, 0.1554, 0], ["O", "4j", 0, 0.3379, 0.5], ["O", "8o", 0.2445, 0, 0.2439]], "relaxed_in": "r²SCAN+U (U = 1.7 eV on Mn)", "starting_structure": "a calculated one, made by putting other elements into a structure from the Materials Project or the Crystallography Open Database and relaxing it with the learned potential PET-OMat"}, "ground_state": {"method": "r²SCAN+U", "program": "our DFT code", "energy_above_hull_meV_per_atom": 22, "magnetic_order": "ferromagnetic", "kind_of_order_is_decided_in_this_method": false}, "notes_on_the_results": {"notes": ["Within 1.5 eV of the Fermi level the density of states, per eV and atom and averaged over about 0.1 eV, is highest (1.44) at −0.80 eV. It stays above half of that from −1.88 to −0.12 eV, which reaches beyond those 1.5 eV. Within 1.5 eV of the Fermi level it is lowest (0.021) at +0.25 eV.", "The remaining notes are on the crystal's structure and ground state.", "The magnetic order is undecided, since the lowest states are too close to rank with confidence.", "The electrons with a U may settle in several states, and this is the lowest that a search found in this cell.", "The crystal comes out as a metal with its U, which suits insulators: a U favours moments, and an order of charges or orbitals that would open a gap can be missed."]}, "run_times": {"this_property": ["Our DFT code, r²SCAN+U single point with density of states, 4 runs (14 atoms, 2,028-point k-mesh for the density of states, spin-polarised): from 80 s (7×7×7 k-mesh) to 2.7 min (1,210 k-points) on 16 vCPUs (AMD EPYC), summing to 8.0 min.", "Of these, the runs added for the analysis of the shells (methods run: r²SCAN+U) used 65 vCPU-minutes.", "Of these, the runs added for the analysis of the Fermi level (methods run: r²SCAN+U) used 63 vCPU-minutes.", "A calculation may also rest on runs that weren't added for it."]}}